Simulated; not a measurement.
{"formula": "C6H4Ag2AsNO6", "space_group": "P2_1", "property": "effective masses", "method": {"name": "r²SCAN+rVV10 without spin–orbit coupling or phonons, as the bare bands' conductivity masses, averaged over each edge's carriers at 300 K", "program": "The DFT code and BoltzTraP2 26.3.1"}, "notes": ["The layers lie in the ab plane.", "A carrier's mass is the harmonic mean over directions.", "The distance to the next band is the least at one k-point, among the states within 0.1 eV of the edge.", "Values are capped at 50 mₑ. A heavier mass is only rough, and the interpolation's noise can make it far too light.", "Coordinates of k are in the reciprocal axes of the conventional cell.", "The remaining notes are on the crystal's structure and ground state.", "r²SCAN+rVV10 puts Cu's and Ag's filled d levels too high, so such a compound's gap is typically 0.6 to 1.1 eV too narrow, and can close."], "caution": "Some of these results are doubtful; see the notes after them.", "structure": {"cell": {"a": 10.426, "b": 5.538, "c": 16.339, "beta": 92.66}, "sites": [["Ag", "2a", 0.1918, 0, 0.4064], ["Ag", "2a", 0.1476, 0.512, 0.5561], ["Ag", "2a", 0.345, 0.5803, 0.4386], ["Ag", "2a", 0.3061, 0.0969, 0.5772], ["C", "2a", 0.0279, 0.8893, 0.7307], ["C", "2a", 0.033, 0.6109, 0.8745], ["C", "2a", 0.0567, 0.2978, 0.1375], ["C", "2a", 0.0607, 0.4313, 0.2086], ["C", "2a", 0.1225, 0.5734, 0.813], ["C", "2a", 0.1209, 0.7146, 0.7422], ["C", "2a", 0.3802, 0.0403, 0.1275], ["C", "2a", 0.4011, 0.9844, 0.2104], ["C", "2a", 0.4345, 0.2495, 0.0932], ["C", "2a", 0.4704, 0.8444, 0.7729], ["C", "2a", 0.475, 0.1365, 0.26], ["C", "2a", 0.4898, 0.8984, 0.8548], ["As", "2a", -0.0015, 0.0363, 0.6257], ["As", "2a", 0.5066, 0.0511, 0.3727], ["O", "2a", -0.0079, 0.3406, 0.6347], ["O", "2a", 0.0273, 0.4779, 0.9416], ["O", "2a", 0.1441, 0.4272, 0.411], ["O", "2a", 0.1128, 0.9463, 0.5622], ["O", "2a", 0.2137, 0.2493, 0.8822], ["O", "2a", 0.2578, 0.6981, 0.1089], ["O", "2a", 0.2844, 0.3409, 0.7637], ["O", "2a", 0.2809, 0.9297, 0.0041], ["O", "2a", 0.3844, 0.1527, 0.4286], ["O", "2a", 0.3539, 0.6724, 0.592], ["O", "2a", 0.4168, 0.313, 0.0151], ["O", "2a", 0.5106, 0.7453, 0.3763], ["N", "2a", 0.2125, 0.3793, 0.8194], ["N", "2a", 0.3019, 0.879, 0.0778], ["H", "2a", 0.0948, 0.3535, 0.9381], ["H", "2a", 0.1338, 0.5693, 0.2175], ["H", "2a", 0.1235, 0.3332, 0.0902], ["H", "2a", 0.1916, 0.6789, 0.697], ["H", "2a", 0.3606, 0.8195, 0.2338], ["H", "2a", 0.3587, 0.1909, 0.9893], ["H", "2a", 0.4127, 0.9655, 0.7342], ["H", "2a", 0.4474, 0.0586, 0.88]], "relaxed_in": "r²SCAN+rVV10", "starting_structure": "a measured one from the Crystallography Open Database"}, "values": {"electron_mass_mₑ": 7.5, "electron_masses_by_direction_mₑ": {"along b": 3.3, "along a": 11, "normal to the ab plane": "over 50"}, "electron_mass_within_layers_mₑ": 5.0, "electron_density_of_states_mass_mₑ": 7.5, "effective_density_of_conduction_states_at_300_K_per_cm3": 5.1e+20, "conduction_bottom_at": "near k = (0, 0.48, 0.2)", "distance_to_the_next_conduction_band_eV": 0.0, "hole_mass_mₑ": 1.7, "hole_masses_by_direction_mₑ": {"along b": 0.79, "along a": 2.1, "normal to the ab plane": "over 50"}, "hole_mass_within_layers_mₑ": 1.1, "hole_density_of_states_mass_mₑ": 3.5, "effective_density_of_valence_states_at_300_K_per_cm3": 1.6e+20, "valence_top_at": "near k = (0, 0.48, 0.2)", "distance_to_the_next_valence_band_eV": 0.0}, "ground_state": {"method": "r²SCAN+rVV10", "program": "dft", "energy_above_hull_meV_per_atom": 433, "magnetic_order": "none"}, "notes_on_the_results": {"notes": ["Electrons, whose edge lies at a point near k = (0, 0.48, 0.2): 3.29 mₑ along b, 10.7 along a and 2700 normal to the ab plane, with a harmonic mean of 7.54. Within the layers the mass runs from 3.29 mₑ along b to 10.7 along a, with a harmonic mean of 5.03. Their density-of-states mass, with all bands and valleys, is 7.49 mₑ. Two bands meet at the edge, to within 5 meV.", "Holes, whose edge lies at a point near k = (0, 0.48, 0.2): 0.79 mₑ along b, 2.10 along a and over 1000 normal to the ab plane, with a harmonic mean of 1.71. Within the layers the mass runs from 0.79 mₑ along b to 2.10 along a, with a harmonic mean of 1.14. Their density-of-states mass, with all bands and valleys, is 3.49 mₑ. At the edge's own wavevector, the next band lies 0.01 eV lower. Among the states within 0.1 eV of the edge, that vertical distance falls to zero.", "The gap of these bands, 0.96 eV, is well under HSE06's with spin–orbit coupling, 2.01, so their edges may be other states than the real ones, or have other shapes."], "on_the_method": {"known_error": "We have no test on bands as narrow as its electrons', whose masses depend strongly on the functional, and whose real carriers often hop as small polarons."}}, "run_times": {"this_property": ["r²SCAN+rVV10 single point with band energies, 7 runs (80 atoms, 30 k-points): from 31 s (bands at 21 k-points) to 13 min (bands at 320 k-points) on 16 vCPUs, summing to 41 min.", "BoltzTraP2, band interpolation and Boltzmann transport (80 atoms, 9 bands, 526 irreducible k-points): 10 s on 4 vCPUs (AMD EPYC).", "Together these used 11 vCPU-hours."]}}